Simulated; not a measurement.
{"material": "amorphous SiO₂/largely crystalline HfO₂ with an oxide layer of 75% Ga and 25% Te", "family": "dipole layers between amorphous silica and largely crystalline hafnia", "design": {"dopant": "Te", "codopant": "Ga", "share": 75}, "added_cations_1e14_per_cm2": {"Ga": 5.44, "Te": 1.81}, "method": "Learned potentials made this structure. NEP89 quenched the two films, and PET-MAD relaxed them, and then, with every mass set to 25 u, melted the middle of the stack at 5000 K, held it at 3200 K for 4.5 ps, cooled it to 1400 K in 9 ps and then to 100 K, and relaxed it. r²SCAN at 500 eV (PAW, Γ point, dipole correction) then relaxed it for up to 12 steps, towards 0.12 eV/Å. Atoms tagged 0 stayed where the potentials put them, and those tagged 2 moved as one body. The undoped stacks' and crystalline oxides' values were calculated beforehand in the DFT code, with the same PAW files. A threshold shift is the vacuum step of a blank, which is the same stack with a layer of HfO₂, less this stack's.", "check_against_measurements": "This method missed its check: for six elements, differences between mean shifts were 0.32 V off, where 0.25 was allowed and predicting no change gives 0.44. That supports a large change's direction, and not its size. The other quantities are unchecked. No measured shift was compared for Ga. No measured shift was compared for Te.", "limits": "There is no silicon channel, gate metal or fixed charge, and the layer was put at the interface by hand. The potentials have no explicit long-range electrostatics. PET-MAD's energies favour large dipoles more than r²SCAN's do, so it probably exaggerates differences between layers. The slab's free faces can set its gap. The melt's height is fixed by an assumed volume for each oxide, which the added thickness mostly repeats.", "note": "This is one small glass. Its step scatters from glass to glass by 0.6 to 1.2 V, depending on the layer, so only the mean of many is a prediction. A state's shares are as the DFT code divides it among the atoms, and another division would give other shares.", "zero_of_the_shifts": "The blank only adds HfO₂ to HfO₂, which should shift nothing, yet its vacuum step lies 0.26 ± 0.05 V from that of the stack with no layer, for an unknown cause. So the zero of these shifts is unsure by about that much, and those from the blank were mostly more negative than the measured ones. This layer's mean shift is negative from the blank and positive from the stack with no layer, so the calculation doesn't show which way it moves a threshold.", "threshold_shift_of_all_cells_V": {"mean": -0.071, "standard_error": 0.067, "cells": 128, "mean_from_the_stack_with_no_layer": 0.193}, "r2SCAN": {"vacuum_step_hafnia_less_silica_eV": -1.224, "slab_gap_eV": 3.65, "highest_filled_state_shares": {"O": 0.95, "Si": 0.0, "Hf": 0.05, "Ga": 0.0, "Te": 0.0}, "lowest_empty_state_shares": {"O": 0.53, "Si": 0.03, "Hf": 0.05, "Ga": 0.37, "Te": 0.02}, "threshold_shift_V": -0.145, "largest_force_left_eV_per_angstrom": 0.077, "dopants": {"Ga": {"effective_coordination_number": 3.98, "oxygen_bond_angstrom": 1.856, "share_of_its_oxygens_on_Si": 0.48, "share_of_its_oxygens_on_Hf": 0.52}, "Te": {"effective_coordination_number": 3.04, "oxygen_bond_angstrom": 1.898, "share_of_its_oxygens_on_Si": 0.33, "share_of_its_oxygens_on_Hf": 0.33}}, "Si_O_Si_bridges": 39, "oxygens_on_one_Si": 18, "O_O_bonds": 0}, "structure_from_the_learned_potentials": {"cell_angstrom": [10.5, 10.5, 29.0], "elements": "O O Si O O O O Si Si O O Si O O O Si O O Si Si Si O O Si O O O Si O O Si Si O O O O O Si Si O O O Si Si O O Si O O Si O O O O O O O O O Si O Si Si O O O O Si Si O O Si Hf O O O Hf Hf O O O Hf O Hf O Hf Hf O O Hf Hf O O O O Hf O O O O Hf Hf O Hf Hf O O O O O O O O O Hf Hf Hf Hf O O O O O Hf O O Hf O O O O Hf O O O Hf Hf O O O Hf O O O Ga O Ga O O O O O O Ga Ga O Te O O O Te O Ga Ga O", "tags": "100010111010110001101101111100110011101101010001000101011110010100001000112212121111212222222122211212122112112211121222122111111112122211221221111111111111111111111", "positions_angstrom": [[9.895, 2.427, 11.319], [0.514, 7.755, 8.128], [7.578, 5.099, 6.167], [5.448, 2.96, 7.521], [0.983, 1.231, 13.019], [6.96, 9.418, 5.949], [3.661, 8.959, 13.36], [8.407, 3.11, 11.274], [2.836, 0.391, 9.708], [1.35, 4.02, 5.582], [5.26, 0.491, 12.646], [0.034, 3.964, 6.567], [1.561, 1.131, 10.4], [7.685, 10.171, 10.492], [3.249, 5.728, 5.812], [6.077, 6.374, 8.42], [7.47, 6.648, 5.593], [10.014, 6.329, 9.97], [0.353, 1.116, 11.507], [3.808, 7.034, 6.577], [5.527, 6.761, 11.446], [8.51, 4.764, 11.222], [5.039, 7.69, 5.748], [9.475, 0.889, 17.103], [4.541, 6.616, 14.639], [8.064, 9.964, 13.086], [7.687, 2.337, 9.975], [8.602, 9.471, 11.648], [6.71, 7.757, 7.853], [0.316, 5.029, 7.758], [7.868, 0.813, 9.367], [1.269, 3.962, 15.522], [4.504, 6.445, 7.951], [2.979, 3.756, 7.654], [6.274, 5.996, 12.645], [3.629, 10.095, 10.876], [2.488, 4.608, 14.598], [4.164, 3.02, 8.478], [9.175, 6.282, 11.341], [10.268, 7.086, 15.37], [4.05, 3.232, 5.33], [3.977, 6.223, 11.272], [5.555, 2.891, 5.914], [3.935, 8.168, 14.752], [9.461, 0.794, 8.761], [3.743, 1.508, 8.886], [9.966, 0.881, 7.231], [10.058, 10.192, 11.364], [0.534, 10.145, 6.918], [2.902, 4.169, 6.062], [2.411, 9.718, 8.658], [10.027, 6.24, 12.747], [6.595, 4.036, 5.402], [5.489, 8.384, 11.664], [0.008, 2.388, 6.954], [10.309, 2.034, 17.888], [8.539, 7.824, 11.44], [2.024, 5.865, 9.477], [2.551, 7.629, 15.474], [0.559, 6.25, 8.769], [9.084, 4.483, 6.001], [4.557, 9.648, 12.125], [1.488, 8.949, 7.572], [4.205, 4.056, 9.755], [8.576, 0.774, 6.421], [6.12, 1.372, 5.739], [6.996, 5.216, 7.702], [7.029, 0.372, 6.675], [3.12, 5.118, 10.415], [2.605, 8.134, 6.686], [6.599, 0.377, 8.3], [6.583, 7.89, 6.229], [4.174, 7.15, 19.506], [1.628, 10.26, 15.752], [6.58, 5.481, 23.662], [1.661, 0.233, 21.856], [4.579, 3.499, 19.519], [2.772, 8.98, 22.138], [0.191, 9.013, 13.61], [9.438, 3.731, 21.658], [8.653, 4.499, 17.617], [8.886, 7.231, 19.475], [2.137, 0.247, 18.302], [9.318, 3.638, 19.378], [4.138, 1.983, 23.626], [1.958, 2.42, 18.077], [0.185, 0.23, 23.243], [4.191, 0.234, 21.662], [9.386, 1.983, 23.618], [2.775, 1.983, 22.147], [8.022, 5.48, 22.134], [9.385, 5.486, 23.614], [6.581, 8.976, 23.663], [2.984, 2.042, 19.96], [1.329, 1.981, 23.67], [5.436, 0.227, 23.247], [4.188, 3.73, 21.663], [8.108, 9.116, 19.933], [7.616, 7.084, 17.891], [6.907, 3.728, 21.855], [6.527, 5.277, 17.556], [5.435, 7.228, 23.241], [5.114, 6.811, 17.297], [5.436, 3.729, 23.248], [8.024, 1.98, 22.14], [8.285, 2.008, 20.012], [2.858, 5.572, 20.128], [1.658, 3.731, 21.857], [3.229, 4.122, 18.049], [5.797, 0.076, 17.852], [9.435, 7.23, 21.651], [6.908, 0.229, 21.853], [4.024, 1.783, 17.653], [7.582, 9.195, 16.008], [3.453, 5.798, 16.39], [0.183, 3.731, 23.246], [5.836, 1.851, 16.892], [2.772, 5.482, 22.14], [1.328, 5.483, 23.664], [9.44, 0.234, 21.655], [10.043, 9.922, 17.642], [4.186, 7.228, 21.656], [6.58, 1.977, 23.666], [4.026, 0.152, 19.408], [5.568, 1.521, 19.909], [8.334, 5.374, 20.02], [9.318, 5.439, 15.961], [10.27, 4.068, 14.927], [3.04, 8.935, 20.017], [2.786, 6.864, 18.018], [1.733, 2.546, 16.066], [0.183, 7.23, 23.238], [5.418, 8.789, 19.229], [1.655, 7.231, 21.846], [4.138, 8.979, 23.613], [8.022, 8.98, 22.132], [6.166, 8.598, 17.19], [6.251, 3.328, 18.17], [6.906, 7.23, 21.845], [1.33, 8.978, 23.663], [7.211, 0.414, 19.464], [9.387, 8.981, 23.608], [4.136, 5.483, 23.618], [1.284, 5.142, 16.682], [3.334, 4.046, 13.075], [0.083, 6.765, 18.73], [0.5, 0.182, 14.375], [6.538, 1.422, 14.994], [7.549, 2.728, 12.584], [2.379, 4.255, 11.616], [4.792, 9.051, 15.778], [0.771, 3.908, 19.152], [5.436, 5.397, 19.391], [6.055, 1.992, 13.23], [5.907, 5.298, 14.306], [6.228, 6.371, 10.02], [1.353, 9.285, 17.327], [7.434, 5.52, 15.418], [9.48, 0.78, 15.433], [5.176, 4.542, 16.078], [0.81, 7.28, 13.797], [7.931, 1.103, 17.567], [7.789, 10.456, 14.771], [1.555, 5.594, 18.756], [5.004, 3.578, 13.518]]}, "structure_after_r2SCAN": {"cell_angstrom": [10.5, 10.5, 29.0], "elements": "O O Si O O O O Si Si O O Si O O O Si O O Si Si Si O O Si O O O Si O O Si Si O O O O O Si Si O O O Si Si O O Si O O Si O O O O O O O O O Si O Si Si O O O O Si Si O O Si Hf O O O Hf Hf O O O Hf O Hf O Hf Hf O O Hf Hf O O O O Hf O O O O Hf Hf O Hf Hf O O O O O O O O O Hf Hf Hf Hf O O O O O Hf O O Hf O O O O Hf O O O Hf Hf O O O Hf O O O Ga O Ga O O O O O O Ga Ga O Te O O O Te O Ga Ga O", "tags": "100010111010110001101101111100110011101101010001000101011110010100001000112212121111212222222122211212122112112211121222122111111112122211221221111111111111111111111", "positions_angstrom": [[9.885, 2.308, 11.278], [0.514, 7.755, 8.128], [7.578, 5.099, 6.167], [5.448, 2.96, 7.521], [0.982, 1.044, 12.944], [6.96, 9.418, 5.949], [3.625, 8.706, 13.222], [8.404, 3.002, 11.24], [2.847, 0.38, 9.694], [1.35, 4.02, 5.582], [5.24, 0.305, 12.653], [0.034, 3.964, 6.567], [1.565, 1.12, 10.356], [7.713, 10.044, 10.386], [3.249, 5.728, 5.812], [6.077, 6.374, 8.42], [7.47, 6.648, 5.593], [10.052, 6.236, 9.993], [0.347, 1.001, 11.436], [3.808, 7.034, 6.577], [5.555, 6.681, 11.407], [8.459, 4.637, 11.092], [5.039, 7.69, 5.748], [9.477, 0.481, 16.943], [4.494, 6.264, 14.409], [8.091, 9.871, 12.926], [7.636, 2.242, 9.982], [8.64, 9.338, 11.518], [6.71, 7.757, 7.853], [0.316, 5.029, 7.758], [7.872, 0.753, 9.344], [1.228, 3.574, 15.274], [4.504, 6.445, 7.951], [2.979, 3.756, 7.654], [6.372, 5.934, 12.561], [3.616, 10.051, 10.849], [2.508, 4.205, 14.431], [4.164, 3.02, 8.478], [9.104, 6.145, 11.288], [10.283, 6.818, 15.266], [4.05, 3.232, 5.33], [3.999, 6.153, 11.27], [5.555, 2.891, 5.914], [3.887, 7.817, 14.561], [9.461, 0.794, 8.761], [3.743, 1.508, 8.886], [9.966, 0.881, 7.231], [10.1, 10.056, 11.234], [0.534, 10.145, 6.918], [2.902, 4.169, 6.062], [2.411, 9.718, 8.658], [9.839, 6.041, 12.748], [6.595, 4.036, 5.402], [5.509, 8.303, 11.563], [0.008, 2.388, 6.954], [10.319, 1.6, 17.741], [8.525, 7.704, 11.337], [2.058, 5.916, 9.433], [2.499, 7.248, 15.243], [0.559, 6.25, 8.769], [9.084, 4.483, 6.001], [4.528, 9.503, 12.064], [1.488, 8.949, 7.572], [4.233, 4.061, 9.735], [8.576, 0.774, 6.421], [6.12, 1.372, 5.739], [6.996, 5.216, 7.702], [7.029, 0.372, 6.675], [3.119, 5.115, 10.361], [2.605, 8.134, 6.686], [6.599, 0.377, 8.3], [6.583, 7.89, 6.229], [4.188, 6.726, 19.237], [1.616, 9.849, 15.574], [6.605, 5.038, 23.385], [1.686, -0.21, 21.579], [4.578, 3.115, 19.264], [2.797, 8.537, 21.861], [0.13, 8.755, 13.461], [9.463, 3.289, 21.38], [8.69, 4.095, 17.349], [8.894, 6.807, 19.219], [2.14, -0.172, 18.073], [9.337, 3.205, 19.114], [4.162, 1.54, 23.349], [1.968, 2.015, 17.822], [0.21, -0.213, 22.966], [4.216, -0.209, 21.385], [9.411, 1.54, 23.34], [2.8, 1.54, 21.87], [8.047, 5.038, 21.857], [9.41, 5.043, 23.336], [6.606, 8.533, 23.385], [2.986, 1.635, 19.691], [1.354, 1.538, 23.393], [5.461, -0.216, 22.97], [4.213, 3.287, 21.386], [8.113, 8.679, 19.671], [7.639, 6.686, 17.625], [6.932, 3.286, 21.578], [6.556, 4.878, 17.313], [5.46, 6.785, 22.963], [5.118, 6.404, 17.082], [5.461, 3.286, 22.971], [8.049, 1.537, 21.862], [8.283, 1.582, 19.754], [2.885, 5.112, 19.845], [1.683, 3.288, 21.579], [3.241, 3.715, 17.739], [5.804, -0.349, 17.645], [9.46, 6.787, 21.374], [6.933, -0.214, 21.575], [4.018, 1.365, 17.395], [7.541, 8.841, 15.756], [3.46, 5.378, 16.156], [0.208, 3.288, 22.968], [5.853, 1.445, 16.717], [2.797, 5.04, 21.863], [1.352, 5.04, 23.387], [9.464, -0.208, 21.378], [10.029, 9.5, 17.438], [4.211, 6.785, 21.379], [6.605, 1.534, 23.389], [4.029, -0.275, 19.151], [5.561, 1.125, 19.648], [8.348, 4.943, 19.74], [9.347, 5.098, 15.727], [10.26, 3.747, 14.628], [3.035, 8.5, 19.74], [2.783, 6.446, 17.762], [1.636, 2.14, 15.823], [0.208, 6.787, 22.96], [5.431, 8.365, 19.014], [1.68, 6.788, 21.568], [4.163, 8.536, 23.335], [8.047, 8.537, 21.855], [6.173, 8.193, 16.965], [6.264, 2.946, 17.944], [6.931, 6.787, 21.568], [1.354, 8.535, 23.385], [7.2, -0.019, 19.258], [9.412, 8.538, 23.33], [4.161, 5.04, 23.34], [1.224, 4.741, 16.446], [3.35, 3.819, 12.868], [0.098, 6.39, 18.484], [0.516, -0.095, 14.232], [6.588, 1.17, 14.849], [7.592, 2.628, 12.58], [2.329, 4.215, 11.491], [4.737, 8.65, 15.63], [0.783, 3.518, 18.894], [5.453, 4.994, 19.15], [6.108, 1.798, 13.117], [5.944, 5.025, 14.099], [6.257, 6.296, 9.996], [1.332, 8.871, 17.131], [7.457, 5.194, 15.209], [9.494, 0.456, 15.286], [5.212, 4.186, 15.829], [0.748, 7.028, 13.661], [7.928, 0.687, 17.368], [7.801, 10.186, 14.633], [1.547, 5.195, 18.493], [5.046, 3.394, 13.228]]}, "run_times": ["melt and quench of 2 cells with the learned potential PET-MAD, 64 runs (165 atoms): 2,039 to 6,008 s each on 4 vCPUs (AMD EPYC, Intel Xeon).", "r²SCAN relaxation, 128 runs (165 atoms): 120 to 684 s each on 16 vCPUs (AMD EPYC, Intel Xeon).", "HSE06 single point, 4 runs (165 atoms): 611 to 783 s each on 16 vCPUs (AMD EPYC)."]}